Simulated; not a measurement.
{"formula": "GeNbS2", "space_group": "P6_3/mmc", "property": "orbital make-up of the electronic states", "method": {"name": "r²SCAN, with Löwdin's projections of the states", "program": "our DFT code", "known_error": "In our tests on 61 crystals, our DFT code and VASP agreed within 0.05 eV on a centre and 1 point on a share nine times in ten, but another choice of orbitals often changes a share by 10 to 60% of itself, and typically moves a centre by 0.1 eV, or by 0.3 for an early metal's d and 0.7 for a metal's p."}, "notes": ["Our DFT code projects the states on free atoms' orbitals, made orthogonal by Löwdin's method, and our own script averages over energy, so counts and shares are approximate.", "A shell's centre is the mean energy of the middle 80% of its filled states, over all its element's atoms, and its marks are the means around their 10% and 90% points. Its count includes its share of the bonds, so a formally empty shell has one too.", "Energies are from the Fermi level, and states are counted down to −17 eV. A shell may have gaps between its marks, so its centre is a mean and needn't be a level. Weight in a distant band can pull a mark far out, and the centre too.", "Densities of states are of both spins, and are converged to about 5%, except beside narrow peaks and in dips. Those at the Fermi level are averaged over about 0.1 eV, so beside a steep edge they take in its tail.", "The rest of the states lies in shells that aren't named, such as most elements' outer s, or in no orbital, as between the atoms. Most metals' empty p shells aren't projected on, so their neighbours' counts and shares take in part of that weight."], "values": {"filled_shells": {"Ge 4s": {"electrons_per_atom": 1.8, "centre_eV": -7.41, "lower_mark_eV": -10.0, "upper_mark_eV": -2.2}, "Ge 4p": {"electrons_per_atom": 2.1, "centre_eV": null, "lower_mark_eV": null, "upper_mark_eV": -0.5}, "Nb 4d": {"electrons_per_atom": 4.2, "centre_eV": null, "lower_mark_eV": null, "upper_mark_eV": -0.4}, "S 3p": {"electrons_per_atom": 4.4, "centre_eV": -3.82, "lower_mark_eV": -6.1, "upper_mark_eV": -1.9}}, "states_at_the_fermi_level_per_eV_per_atom": 0.29, "mean_states_per_eV_per_atom_in_ranges_from_the_fermi_level": {"−1.5 to 0 eV": 0.42, "−0.3 to 0 eV": 0.54, "0 to 0.3 eV": 0.19, "0 to 1.5 eV": 0.19}, "shares_at_the_fermi_level_percent": {"Nb 4d": 49, "Ge 4p": 25, "S 3p": 16, "Ge 4s": 6, "the rest": 4}, "states_at_the_fermi_level_per_eV_per_atom_of_its_element": {"Ge 4s": 0.071, "Ge 4p": 0.29, "Nb 4d": 0.57, "S 3p": 0.09}}, "structure": {"cell": {"a": 3.284, "c": 16.769}, "sites": [["Ge", "2a", 0, 0, 0], ["Nb", "2c", "1/3", "2/3", 0.25], ["S", "4e", 0, 0, 0.1562]], "relaxed_in": "r²SCAN", "starting_structure": "a calculated one from the Alexandria database"}, "ground_state": {"method": "r²SCAN", "program": "our DFT code", "energy_above_hull_meV_per_atom": 134, "magnetic_order": "none"}, "notes_on_the_results": {"notes": ["Part of Ge 4p lies far down, among the s bands, which pull its lower mark down to −9.3 eV, and can pull its centre too, which comes out at −3.07 eV, so neither is given as a value.", "Part of Nb 4d lies far down, among the s bands, which pull its lower mark down to −9.2 eV, and can pull its centre too, which comes out at −3.07 eV, so neither is given as a value.", "Within 1.5 eV of the Fermi level the density of states, per eV and atom and averaged over about 0.1 eV, is highest (0.63) at −0.70 eV. It stays above half of that from −0.97 to −0.03 eV. Within 1.5 eV of the Fermi level it is lowest (0.13) at +0.80 eV."]}, "run_times": {"this_property": ["Our DFT code, r²SCAN single point with density of states (8 atoms, 432 k-points, 2,116-point k-mesh for the density of states): 45 s on 4 vCPUs (Intel Xeon)."]}}